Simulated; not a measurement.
{"formula": "Ba9Sr4Ca2", "space_group": "P-3m1", "property": "magnetic moments under pressure", "method": {"name": "r²SCAN, from cells of slightly less and more volume with the shape and atoms relaxed, at 0 K", "program": "dft", "known_error": "In our tests of r²SCAN on three strongly magnetic metals, the net moment's fall with pressure was within 12% of the measured one in two of them, but three times too small in YFe₂, and in 29 crystals whose d ln m/d ln V was 1 or more, another meta-GGA found no magnetic order in half, and typically differed by a factor of two in the rest."}, "caution": "Some of these results are doubtful; see the notes after them.", "structure": {"cell": {"a": 6.995, "c": 21.528}, "sites": [["Ba", "1a", 0, 0, 0], ["Ba", "2c", 0, 0, 0.2033], ["Ba", "2c", 0, 0, 0.3974], ["Ba", "2d", "1/3", "2/3", 0.0712], ["Ba", "2d", "1/3", "2/3", 0.4636], ["Sr", "2d", "1/3", "2/3", 0.6725], ["Sr", "2d", "1/3", "2/3", 0.8657], ["Ca", "2d", "1/3", "2/3", 0.2687]], "relaxed_in": "r²SCAN", "starting_structure": "a calculated one from the Alexandria database"}, "values": {"log_moment_slope_with_log_volume": null, "hydrostatic_bulk_modulus_GPa": 10.1}, "ground_state": {"method": "r²SCAN", "program": "dft", "energy_above_hull_meV_per_atom": 17, "magnetic_order": "ferromagnetic", "kind_of_order_is_decided_in_this_method": false}, "notes_on_the_results": {"notes": ["Those differ slightly, which adds to the error of any difference between the runs, and can by itself fail a check.", "With 2% less and more volume (steps of 0.02 in ln V), and the shape and atoms relaxed, in the same magnetic order, the pressure changes by +0.21 and −0.20 GPa, which is a bulk modulus of 10.1 GPa. Each 1% of volume changes a by 0.33% and c by 0.35%.", "The integral of the spin density's size, which is 0.53 μB per atom, changes by −0.81% when squeezed and by +0.60% when stretched, but some spins turn over, so no slope is given.", "The remaining notes are on the crystal's structure and ground state.", "The magnetic order is undecided, since a rougher run with opposed spins, which are slight within the atomic spheres, ended near or below parallel spins and wasn't followed up. DFT often gives a metal weak moments that the real one lacks, so this one's may not be real.", "A distortion to a lower symmetry strains the crystal by up to 0.5% and shifts atoms by up to 0.02 Å, which is averaged out in the structure that is given."]}, "run_times": {"this_property": ["r²SCAN relaxation in a fixed cell, 7 runs (30 atoms, 60 k-points, spin-polarised): from 6.6 min (1 step) to 22 min (4 steps) on 16 vCPUs (AMD EPYC), summing to 87 min.", "r²SCAN relaxation in a fixed cell, 2 runs (30 atoms, 60 k-points, spin-polarised): 56 min (3 steps) and 58 min (1 step) on 32 vCPUs (AMD EPYC).", "Together these used 84 vCPU-hours."]}}